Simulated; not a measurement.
{"formula": "BaCa5Mg2", "space_group": "Immm", "property": "magnetic ground state among collinear orders", "method": {"name": "r²SCAN", "program": "dft", "known_error": "On metals with no moment on V to Ni or in an f shell in our tests, it told rightly whether a magnet has a net moment or is an antiferromagnet in 4 of 7, gave moments to 7 of 18 that have no magnetic order, and made weak magnets' moments several times too large. Its competing phases and elements may have used any of our builds. Put on one zero, their energies agreed within 0.13 meV per atom in nine of ten, but about one magnetic run in fifty ended in another state."}, "notes": ["The moments are spins alone, and a site's is that within a sphere whose radius is about 0.4 of its atom's shortest bond."], "caution": "Some of these results are doubtful; see the notes after them.", "structure": {"cell": {"a": 4.059, "b": 11.339, "c": 14.259}, "sites": [["Ba", "2a", 0, 0, 0], ["Ca", "2d", 0.5, 0, 0.5], ["Ca", "8l", 0, 0.2129, 0.3578], ["Mg", "4j", 0.5, 0, 0.2423]], "relaxed_in": "r²SCAN", "starting_structure": "a calculated one from the Alexandria database"}, "values": {"magnetic_order": "antiferromagnetic", "kind_of_order_is_decided_in_this_method": true, "net_moment_μB_per_formula_unit": 0.0}, "ground_state": {"method": "r²SCAN", "program": "dft", "energy_above_hull_meV_per_atom": 67}, "notes_on_the_results": {"notes": ["By their coarse meshes of k-points, the list's energies can be several meV off.", "Spins are parallel out to 8.12 Å, and opposed in half of the Ba–Ba pairs at 9.33 Å and in half at 10.96 Å. The spins form alternating (011) layers, 8.9 Å apart. DFT often gives a metal weak moments that the real one lacks, so this one's may not be real.", "This is the lowest state found from six collinear starts. The list's distances and energies, per Ba, are from rougher runs with fewer k-points, on the structure relaxed from parallel spins. With the two compared states relaxed and with the full k-points, this state lies 16.7 meV per Ba below parallel spins.", "In its magnetic order, a distortion strains the crystal by up to 0.3%, which is averaged out in the structure that is given."]}}